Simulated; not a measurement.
{"formula": "BaGeSe3", "space_group": "C2/m", "property": "band gap under pressure", "method": {"name": "r²SCAN+rVV10, from cells of slightly less and more volume with the shape and atoms relaxed, at 0 K", "program": "dft", "known_error": "In our tests of r²SCAN on nine mostly stiff crystals without moments, the gap's dE/d ln V was on average 1.0 eV from the measured one and its dE/dP 7 meV per GPa, though a soft crystal's error per GPa can be many times that."}, "notes": ["The remaining notes are on the crystal's structure and ground state.", "The gap in r²SCAN+rVV10 is typically 20 to 30% too narrow, by our tests."], "structure": {"cell": {"a": 11.574, "b": 9.648, "c": 5.242, "beta": 92.15}, "sites": [["Ba", "4i", 0.1864, 0, 0.7568], ["Ge", "4g", 0, 0.3323, 0], ["Se", "4i", 0.391, 0, 0.2316], ["Se", "8j", 0.1299, 0.2063, 0.2481]], "relaxed_in": "r²SCAN+rVV10", "starting_structure": "a calculated one from the Alexandria database"}, "values": {"gap_slope_with_pressure_meV_per_GPa": -150, "gap_slope_with_log_volume_eV": 4.3, "least_direct_gap_slope_with_log_volume_eV": 4.3, "hydrostatic_bulk_modulus_GPa": 28.7}, "ground_state": {"method": "r²SCAN+rVV10", "program": "dft", "energy_above_hull_meV_per_atom": 46, "band_gap_eV": 1.6, "magnetic_order": "none"}, "notes_on_the_results": {"notes": ["With 2% less and more volume (steps of 0.02 in ln V), and the shape and atoms relaxed, the pressure changes by +0.61 and −0.54 GPa, which is a bulk modulus of 28.7 GPa. Each 1% of volume changes a by 0.66%, b by 0.14% and c by 0.22%, and the angles too.", "The r²SCAN+rVV10 gap changes by −88 meV when squeezed and by +84 meV when stretched, so dE/d ln V is 4.30 eV and dE/dP is −150.1 meV per GPa.", "The gap stays direct, so the least direct gap has nearly the same slope.", "The remaining notes are on the crystal's structure and ground state.", "The crystal lies 46 meV per atom above another structure of this formula, one built by analogy with a form of BaGeS₃, in space group P2_1/c."]}, "run_times": {"this_property": ["r²SCAN+rVV10 relaxation in a fixed cell, 7 runs (10 atoms, 128 k-points): from 14 s (3 steps) to 55 s (6 steps) on 16 vCPUs (Intel Xeon), summing to 3.2 min.", "r²SCAN+rVV10 single point with band energies, 3 runs (10 atoms, 30 k-points, bands at 24 k-points): 19 to 22 s each on 4 vCPUs (Intel Xeon), summing to 60 s.", "Together these used 56 vCPU-minutes."]}}